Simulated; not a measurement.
{"series": "Zn(hfac)* → Zn* + hfac* (hfac is hexafluoroacetylacetonate, C5HO2F6), on the clean faces of conductors", "what_changes": "the face", "about": "These values are gathered from the members' own records, and the series may have further members that aren't given here. A pair of members is compared in the methods that have both. The methods disagree on it if two put it in opposite orders, each by more than any stated margin, and it's otherwise too close to tell if one is within that margin. Signs are counted likewise. A percentage is null where the mean size is within the margin. Agreement between methods doesn't show that they're right.", "quantities": [{"quantity": "the reaction's energy, in eV", "methods_and_checks": ["Plane-wave PAW DFT. rev-vdW-DF2 made the structures and vibrations, from starts that learned potentials proposed, and r²SCAN+rVV10, optB88-vdW and RPBE are single points on those structures. optB88-vdW is close kin to rev-vdW-DF2, so their agreement shows little, and RPBE has no dispersion, so it binds large fragments too weakly. A star marks what is adsorbed. Each fragment is alone in its cell on a clean face, where a film that grows is crowded and rough. Energies are electronic, with no zero-point energy unless they say so. Against 9 binding energies of H, O and small molecules on Ru, Rh and Ir, derived from measurements, the mean absolute error was 0.33 eV (29% of the mean size) in rev-vdW-DF2, 0.49 (43%) in r²SCAN+rVV10, 0.33 (29%) in optB88-vdW and 0.29 (25%) in RPBE. In rev-vdW-DF2, all of them were too strong. RPBE's error is mostly that of NH₃ and two alkanes, which it binds too weakly or not at all. In rev-vdW-DF2, 7 differences between them of over 0.2 eV (0.61 on average) were 25% off, and 100% had the right sign. So rev-vdW-DF2 missed our pass mark (0.2 eV and 25%, with differences under 50% off and 85% right in sign). Trends between faces are barely tested. No measured case had a halogen, a precursor or a large ligand, or was on Mo or a compound. In all 26 whole reactions that were checked against tabulated enthalpies (of metal halides, carbonyls and RuO₄), all four methods put the way from the gaseous precursor to the film too far uphill, by a mean 1.6 to 1.9 eV a molecule (47% to 57% of the mean size). Their spread doesn't show this error, and how it's shared among the steps is unknown."], "members": [{"member": "Cu(111)", "rev-vdW-DF2": 0.82, "r²SCAN+rVV10": 0.73, "optB88-vdW": 0.75, "RPBE": 1.65}, {"member": "Ir(111)", "rev-vdW-DF2": 0.32, "r²SCAN+rVV10": 0.38, "optB88-vdW": 0.41, "RPBE": 0.62}, {"member": "Rh(111)", "rev-vdW-DF2": 0.06, "r²SCAN+rVV10": 0.22, "optB88-vdW": 0.08, "RPBE": 0.03}, {"member": "Ru(0001)", "rev-vdW-DF2": -0.14, "r²SCAN+rVV10": -0.01, "optB88-vdW": -0.09, "RPBE": -0.15}], "agreement": {"margin": 0.05, "all methods but RPBE": {"on_each_member's_sign": {"agree": 3, "disagree": 0, "too_close_to_tell": 1}, "on_each_pair's_order": {"agree": 6, "disagree": 0}}, "all methods": {"on_each_member's_sign": {"agree": 2, "disagree": 0, "too_close_to_tell": 2}, "on_each_pair's_order": {"agree": 6, "disagree": 0}}, "r²SCAN+rVV10 against rev-vdW-DF2": {"on_each_member's_sign": {"agree": 3, "disagree": 0, "too_close_to_tell": 1}, "on_each_pair's_order": {"agree": 6, "disagree": 0}, "mean_difference": 0.065, "mean_absolute_difference_as_percent_of_the_mean_size": 32.8, "mean_absolute_difference_in_changes_between_members_as_percent_of_their_mean_size": 26.1}, "optB88-vdW against rev-vdW-DF2": {"on_each_member's_sign": {"agree": 4, "disagree": 0}, "on_each_pair's_order": {"agree": 6, "disagree": 0}, "mean_difference": 0.0225, "mean_absolute_difference_as_percent_of_the_mean_size": 17.2, "mean_absolute_difference_in_changes_between_members_as_percent_of_their_mean_size": 16.2}, "RPBE against rev-vdW-DF2": {"on_each_member's_sign": {"agree": 3, "disagree": 0, "too_close_to_tell": 1}, "on_each_pair's_order": {"agree": 6, "disagree": 0}, "mean_difference": 0.272, "mean_absolute_difference_as_percent_of_the_mean_size": 87.3, "mean_absolute_difference_in_changes_between_members_as_percent_of_their_mean_size": 92.0}}}, {"quantity": "the barrier, as the rise from the reactants to the highest of them, the top and the products, in eV", "methods_and_checks": ["Plane-wave PAW DFT. rev-vdW-DF2 made the structures and vibrations, from starts that learned potentials proposed, and r²SCAN+rVV10, optB88-vdW and RPBE are single points on those structures. optB88-vdW is close kin to rev-vdW-DF2, so their agreement shows little, and RPBE has no dispersion, so it binds large fragments too weakly. A star marks what is adsorbed. Each fragment is alone in its cell on a clean face, where a film that grows is crowded and rough. Energies are electronic, with no zero-point energy unless they say so. Against 15 barriers of small molecules on Ru, Rh, Ir and NiAl, derived from measurements (three are those of functionals that match molecular beams, one of them RPBE), the mean absolute error was 0.41 eV (46% of the mean size) in rev-vdW-DF2, 0.50 (55%) in r²SCAN+rVV10, 0.35 (39%) in optB88-vdW and 0.16 (18%) in RPBE. On average rev-vdW-DF2 put the 7 from the gas 0.56 eV (77%) too low, the 5 splittings on the surface 0.29 eV (31%) too low and the 3 recombinations 0.28 eV (22%) too high. In rev-vdW-DF2, 29 differences between them of over 0.2 eV (0.87 on average) were 58% off, and 86% had the right sign. So rev-vdW-DF2 missed our pass mark (0.2 eV and 25%, with differences under 50% off and 85% right in sign). RPBE met it. Trends between faces are barely tested. No measured case had a halogen, a precursor or a large ligand, or was on Mo or a silicide. In all 26 whole reactions that were checked against tabulated enthalpies (of metal halides, carbonyls and RuO₄), all four methods put the way from the gaseous precursor to the film too far uphill, by a mean 1.6 to 1.9 eV a molecule (47% to 57% of the mean size). Their spread doesn't show this error, and how it's shared among the steps is unknown."], "members": [{"member": "Cu(111)", "note": "On the lowest proposed path DFT couldn't converge this step's saddle, so the barrier is only an estimate, which may be too high or too low.", "r²SCAN+rVV10": 0.93, "optB88-vdW": 1.1, "RPBE": 2.58}, {"member": "Ir(111)", "rev-vdW-DF2": 0.47, "r²SCAN+rVV10": 0.58, "optB88-vdW": 0.52, "RPBE": 0.74}, {"member": "Rh(111)", "rev-vdW-DF2": 0.21, "r²SCAN+rVV10": 0.41, "optB88-vdW": 0.21, "RPBE": 0.2}, {"member": "Ru(0001)", "note": "The Zn–O distance is already 2.36 Å in the minimum before this saddle, which is past what counts as a bond. On a rigid slab the saddle has no imaginary mode, so its lowest one is left out of the rates.", "rev-vdW-DF2": 0.09, "r²SCAN+rVV10": 0.24, "optB88-vdW": 0.11, "RPBE": 0.08}]}]}